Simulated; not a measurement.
{"formula": "AgMg2AlTe4", "space_group": "I-42m", "property": "point defect", "of": {"defect": "Mg on Al's site"}, "method": {"name": "HSE06 supercell at one k-point, with the atoms held where r²SCAN+rVV10 left them after a search in PBEsol, and corrected for its size", "program": "VASP 6.6.1, with our DFT code for the band gap and the permittivities, and pydefect 0.10.1 for the correction", "known_error": "This sort of defect wasn't checked systematically, but donors' levels deeper than 0.1 eV were 0.3 eV from measured ones on average, and anion vacancies' 0.5 eV."}, "notes": ["Charges from +1 to −1 were calculated, in a supercell of 48 atoms whose images lie 11.9 Å apart. There, at one mean-value k-point, away from Γ, VASP relaxed nine defect structures with PBEsol, and then, with r²SCAN+rVV10, the best at each charge that the defect held. A relaxation stops, often at its first step in the second functional, once it is predicted to gain under 4 meV more in the first or 8 meV in the second, and that gain is counted. One that runs out of steps may have up to 50 meV left. The size correction (after Kumagai and Oba) uses a static permittivity of 8.0 to 8.1 by axis.", "Only the nearest neighbours are listed, so longer bonds may be left out.", "The remaining notes are on the crystal's structure and ground state.", "r²SCAN+rVV10 puts Cu's and Ag's filled d levels too high, so such a compound's gap is typically 0.6 to 1.1 eV too narrow, and can close.", "With spin–orbit coupling a gap in r²SCAN+rVV10 is usually too narrow, so it needn't be nearer the real one than the gap without."], "caution": "Some of these results are doubtful; see the notes after them.", "values": {"host_band_gap_eV": 2.68, "stable_charges": [0, -1], "transition_levels": [{"charges": "0/-1", "above_valence_band_eV": null, "below_conduction_band_eV": null}]}, "structure": {"cell": {"a": 6.402, "c": 12.414}, "sites": [["Ag", "2a", 0, 0, 0], ["Mg", "4d", 0, 0.5, 0.25], ["Al", "2b", 0, 0, 0.5], ["Te", "8i", 0.2378, 0.2378, 0.3794]], "relaxed_in": "r²SCAN+rVV10", "starting_structure": "a calculated one from the Alexandria database"}, "ground_state": {"method": "r²SCAN+rVV10", "program": "our DFT code", "energy_above_hull_meV_per_atom": 6, "magnetic_order": "none"}, "notes_on_the_results": {"notes": ["VASP then ran HSE06 on three of the defect's structures and on the perfect cell, with the atoms held. Those are the states that were stable in r²SCAN or might become so, and the hybrid hasn't tested any other charge. The valence-band top is the perfect cell's highest level, moved by r²SCAN's step from its k-point to the true top, and the gap of 2.7 eV is HSE06's by our DFT code. These values leave out spin–orbit coupling, which narrows the ground state's gap by 0.19 eV.", "A carrier is widely spread in the hybrid. In so small a cell its exchange with itself and the size correction then make its level too deep, so that isn't settled. In our tests such acceptors came out 0.15 to 0.35 eV deeper than measured.", "As the Fermi level rises through the gap, the defect's charge goes from 0 to −1. (0/−1) isn't settled, and came out 0.27 eV above the valence-band top and 2.41 eV below the conduction-band bottom. No positive state was found to be stable in the gap (though the crossing (+1/0) lies only 0.13 eV inside the valence band).", "Counting from the valence-band top, the study from r²SCAN+rVV10's energies, in the same gap, has (0/−1) at 0.17 eV.", "At a charge of −1, it has 4 Te at 2.74 Å, where Al had 4 Te at 2.62 Å. At a charge of 0, with one unpaired electron and 38% of the atoms' spin on three Te, it has 4 Te at 2.74 to 2.78 Å, where Al had 4 Te at 2.62 Å.", "At a charge of 0 a carrier has a wide orbital, which in so small a cell gains up to 0.09 eV too much by exchange with itself, so it may be bound that much less.", "HSE06 often makes so wide a gap too narrow, by a few tenths of an eV or, in the widest, by over 2 eV, so levels may lie further from one edge or both than is given, and one just inside the true gap may be missed."]}, "run_times": {"this_property": ["Our DFT code, r²SCAN single point, 2 runs (8 atoms): 10 s (36 k-points) and 26 s (147 k-points) on 4 vCPUs.", "Our DFT code, r²SCAN single point with band energies, 3 runs (8 atoms): from 5 s (75 k-points, bands at 4 k-points) to 17 s (36 k-points, bands at 39 k-points) on 4 vCPUs (Intel Xeon 6975P-C), summing to 30 s.", "Our DFT code, HSE06 single point with band energies (8 atoms, 75 k-points, bands at 3 k-points): 78 s on 16 vCPUs (AMD EPYC).", "Our DFT code, r²SCAN DFPT Γ-point phonons, permittivity and Born charges with their ground state (8 atoms, 75 k-points, 7×7×7 k-mesh for the density and further k-points of its own for the field's response): 43 s on 16 vCPUs (AMD EPYC).", "pydefect, finite-size charge corrections, 15 runs: 2 to 4 s each on 4 vCPUs, summing to 39 s.", "Its runs, timed or not, include those on the perfect crystal, and the semilocal search for the defect's structures."]}}